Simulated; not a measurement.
{"formula": "K2Cu2USe4", "space_group": "C2/m", "property": "relaxed structure and formation energy", "method": {"name": "r²SCAN+rVV10", "program": "dft", "known_error": "On compounds of Pa to Cm in our tests, with or without rVV10, it missed over 50 measured formation enthalpies by 0.07 to 0.08 eV per atom and 147 volumes by 2.2% on average. Its competing phases and elements may have used any of our builds. Put on one zero, their energies agreed within 0.13 meV per atom in nine of ten, but about one magnetic run in fifty ended in another state."}, "notes": ["A learned potential took the relaxation's first steps, and DFT finished it. No distortion of lower symmetry was looked for, except any that an order of spins or orbitals brings, so the crystal may be unstable against one.", "The values with spin–orbit coupling rest on a further run, with no atom moved and the spins started along c. All the others leave it out. With Pa to Cm we haven't tested the coupling's effect on the formation energy against measurement, and it can differ much between functionals and between programs.", "The hull is built from a list of measured and predicted phases of these elements, in the same method. Most of those were relaxed by a learned potential and then loosely by DFT, which in a few left the potential's cell as it was.", "In our tests the cohesive energies of 22 transition metals missed by 0.4 eV per atom on average, and a compound carries its elements' errors in proportion.", "In our tests the cohesive energies of Th to Cm missed by up to 1 eV per atom.", "A label such as Se1 counts that element's sites, in the structure's order.", "The formation energy is relative to bcc K, fcc Cu, α-U and trigonal Se.", "Our list of phases has no other structure of this formula, so none was compared.", "A partly filled 5f shell has several states in r²SCAN, and a calculation can end in one that is up to 0.1 eV per atom above the lowest, with another gap and another ranking of the magnetic orders.", "The moments on uranium are the spins alone, without the orbital moment, which opposes the spin and is usually as large or larger. The real moments on uranium, and their order, may be quite different, or they may vanish.", "Uranium has no stable isotope, so this crystal is radioactive.", "Its gap is called direct or indirect in the zone of the magnetic cell, which is twice as large as the crystal's primitive cell and folds its bands. r²SCAN puts the filled 5f levels of uranium too high and the empty ones too low, so the real gap may be much wider than r²SCAN's.", "r²SCAN+rVV10 can choose the wrong magnetic order, or give one to a crystal that really has none."], "caution": "Some of these results are doubtful; see the notes after them.", "values": {"formation_energy_eV_per_atom": -1.172, "energy_above_hull_meV_per_atom": 0, "cohesive_energy_eV_per_atom": 4.16, "band_gap_eV": 0.51, "gap_is_direct": false, "least_direct_gap_eV": 0.59, "density_g_per_cm3": 5.71, "volume_Å3_per_atom": 24.53, "magnetic_order": "antiferromagnetic", "kind_of_order_is_decided_in_this_method": true, "net_moment_μB_per_formula_unit": 0.0, "formation_energy_with_spin_orbit_eV_per_atom": -1.168, "band_gap_with_spin_orbit_eV": 0.52, "dimensions_of_bonding": 3, "is_polar": false, "nearest_neighbours_Å": {"Cu–Se": 2.44, "U–Se": 2.82, "K–Se": 3.27}, "neighbours": {"K": "7 Se at 3.27 to 3.44 Å", "Cu": "4 Se (1 at 2.44, 2 at 2.49 and 1 at 2.50 Å) and 2 Cu at 2.81 Å [CuSe₄ tetrahedron]", "U": "6 Se (2 at 2.82 and 4 at 2.86 Å) [USe₆ octahedron]", "Se1": "3 Cu (2 at 2.49 and 1 at 2.50 Å), 1 U at 2.82 Å and 3 K (2 at 3.27 and 1 at 3.43 Å)", "Se2": "1 Cu at 2.44 Å, 2 U at 2.86 Å and 4 K (2 at 3.33 and 2 at 3.44 Å)"}, "shortest_distances_of_other_pairs_Å": {"Cu–U": 3.41, "K–Cu": 3.61, "K–K": 3.77}, "lowest_mixture_of_other_formulas": [{"formula": "KCuUSe3", "space_group": "Cmcm", "share_of_atoms": 0.5, "formation_energy_eV_per_atom": -1.315, "structure_is_from": "the Materials Project"}, {"formula": "K3Cu4Se4", "space_group": "Pbam", "share_of_atoms": 0.306, "formation_energy_eV_per_atom": -0.754, "structure_is_by_analogy": true}, {"formula": "K2USe3", "space_group": "C2/m", "share_of_atoms": 0.167, "formation_energy_eV_per_atom": -1.606, "structure_is_by_analogy": true}, {"formula": "Cu", "share_of_atoms": 0.028}], "energy_above_that_mixture_meV_per_atom": -17}, "structure": {"cell": {"a": 14.761, "b": 4.08, "c": 7.798, "beta": 109.92}, "sites": [["K", "4i", 0.1349, 0, 0.5624], ["Cu", "4i", 0.3172, 0, 0.0112], ["U", "2a", 0, 0, 0], ["Se", "4i", 0.2014, 0, 0.1818], ["Se", "4i", 0.4786, 0, 0.2403]], "relaxed_in": "r²SCAN+rVV10", "before_relaxation": {"source": "a calculated one from the Alexandria database", "space_group": "C2/m", "cell": {"a": 14.944, "b": 4.105, "c": 7.926, "beta": 109.51}, "sites": [["K", "4i", 0.1357, 0, 0.5661], ["Cu", "4i", 0.3188, 0, 0.0119], ["U", "2a", 0, 0, 0], ["Se", "4i", 0.1997, 0, 0.1785], ["Se", "4i", 0.4796, 0, 0.2367]]}}, "notes_on_the_results": {"notes": ["Through its 4 Se, Cu shares edges with 2 Cu and 2 U, and corners with 2 Cu (Cu–Se–Cu 110°) and 1 U. Through its 6 Se, U shares edges with 4 Cu and 2 U, and corners with 2 Cu. That count leaves out K.", "The relaxed crystal is itself among the listed phases, one from Alexandria.", "Spin–orbit coupling changes the gap by at most a third, and on average narrows the direct gaps by under a third of the least one, so the bands are taken not to be inverted by it. Its band edges weren't searched for again with spin–orbit coupling, so its gap with that may be too wide."]}, "run_times": {"relaxation_and_ground_state": ["The learned potential PET-OMat, first guess at the structure, which DFT may not use (9 atoms): 11 s on 4 vCPUs (AMD EPYC).", "r²SCAN+rVV10 single point, 2 runs (9 atoms): 17 s (96 k-points, light settings) and 41 s (48 k-points, spin-polarised) on 4 vCPUs (Intel Xeon).", "r²SCAN+rVV10 single point, 14 runs (spin-polarised): from 7 s (9 atoms, 96 k-points, light settings) to 4.5 min (36 atoms, 48 k-points, light settings) on 16 vCPUs, summing to 9.7 min.", "r²SCAN+rVV10 relaxation (9 atoms, 200 k-points, spin-polarised, 6 steps): 6.1 min on 16 vCPUs (Intel Xeon).", "r²SCAN+rVV10 single point with band energies, 3 runs (18 atoms, spin-polarised): from 15 s (30 k-points, bands at 12 k-points) to 72 s (100 k-points, bands at 114 k-points) on 16 vCPUs, summing to 2.0 min.", "r²SCAN+rVV10+SOC single point with band energies (18 atoms, 30 k-points, bands at 12 k-points): 89 s on 16 vCPUs (AMD EPYC).", "Together these used 5.2 vCPU-hours."]}}